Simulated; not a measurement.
{"material": "amorphous Si₀.₈Ti₀.₂O₂ on monolayer MoSe₂", "family": "amorphous insulators on monolayer channels", "design": {"channel": "MoSe2", "host": "Si", "guest": "Ti", "share": 0.2, "nitrogen": 0}, "what": "one periodic stack of amorphous Si₀.₈Ti₀.₂O₂ and monolayer MoSe₂, with two interfaces", "formula": "Mo12Ti9H8O94Se24Si36", "method": "A stack is periodic, with one perfect trigonal prismatic sheet of 12 formula units between the two faces of a film of the insulator. The film was melted and quenched alone by the learned potential PET-MAD, with every mass set to 25 u, and four hydrogens on each face, which extra anions balance (two H₂O in an oxide). Restraints kept it within 21 Å, the anions apart, and each hydrogen on an anion near its face. That potential, with D3's dispersion, laid the sheet on the film and set the stack's height. Then r²SCAN+rVV10 relaxed its atoms for up to about eight steps at Γ, and r²SCAN at one other k-point lined up the sheet and the film's middle by the potentials at their atoms. The insulator's edges are medians over 6 cells of the glass alone, which PET-MAD quenched and r²SCAN relaxed. They are from PBE0 with 1/ε∞ of exact exchange, in one snapshot of PET-MAD's zero-point and 300 K vibrations. The sheet is cut from the 2H crystal, as r²SCAN+rVV10 relaxes that. Its edges are the free sheet's in HSE06, each moved as spin–orbit coupling moves r²SCAN's. The code is our DFT code, but for the crystal, the spin–orbit shifts and the glass's ε∞, which are VASP's. VASP is version 6.6.1, in our patched build r9 for the channel, and its unpatched build for the permittivity. Stacks and cells of the glass are tested by their structures, with limits of our own, and those that fail are left out of the means. A stack fails if its film flew apart in the melt, if its film is polarised, if it holds a molecule of N₂, or if it partly crystallised. A cell of the glass fails for either of the last two reasons, and also counts as partly crystallised if neighbouring cations' bond-order vectors q₆ overlap by over 0.5 on average. One with a bond between two anions is also run in r²SCAN on 2×2×2 k-points, and fails unless it has a gap of at least 0.5 eV there. Any that fail several tests are counted under only one. The method's own check against measurements was made without these tests. A film counts as polarised if its ions' formal charges, such as −2 for O, add up to a dipole of over 15 e Å, or if its potential varies by over 1 eV with depth. That potential is r²SCAN's at the atoms, less the bulk glass's, averaged over each of six layers 3 Å deep, and without the part that the two surfaces share in the median of this design's films.", "check_against_measurements": {"summary": "This method failed its check, against 20 barriers for holes by photoemission on MoS₂ and WS₂ of one or more layers. A change of insulator was 1.31 eV off (root mean square), where 0.5 was allowed and predicting no change gives 1.28. The values were 1.0 eV off, and the worst, one each of TiO₂ and ZnO, 2.5 eV. Three changes of channel on silica were 0.95 eV off, against 0.57. Six conduction edges by internal photoemission were from 0.4 eV too low to 1.4 eV too high. These figures are from before hydrogen was tethered to the anions in the melt. The channel's gap, which the barrier for electrons subtracts, is unchecked, as are the density, the permittivity and the bonds.", "properties": {}}, "caveats": ["A stack has a gap if r²SCAN gives it over 0.3 eV at its one k-point. The others are averaged in, and the mean is unsound if they are the majority.", "By our own rule, a cell is partly crystallised if its cations' strongest Bragg peak is over half a perfect crystal's. Glassy ones have 0.15 to 0.4 of it, and some lie between.", "The hybrid's gaps of these glasses can miss those of real films by about 2 eV either way. Silica's is 9.9 eV against a measured 8.9 (Afanas'ev and Stesmans, 2000).", "The quick quench leaves defects in some films, such as molecules of water, or silicon with under four anions."], "caution": "Some of these results are doubtful; see the notes after them.", "this_stack": {"electron_barrier_ev": 1.425, "hole_barrier_ev": 4.534, "r2scan_gap_at_one_k_point_ev": 1.46}, "mean_of_all_stacks": {"electron_barrier_ev": 1.491, "hole_barrier_ev": 4.467, "percent_with_a_gap": 100.0}, "stacks_in_the_mean": "12 of 16", "partly_crystallised": false, "strongest_bragg_peak_of_the_cations": 0.258, "closest_pair_across_without_hydrogen": {"atoms": "Se–Ti", "angstrom": 2.68}, "hydrogens_on_no_anion": 0, "oxygens_with_two_or_more_hydrogens": 0, "silicons_with_under_four_anions": 0, "quench_ps": 14.1, "structure_from_learned_potential": {"lattice_angstrom": [[11.46, 0.0, 0.0], [-5.73, 9.924, 0.0], [0.0, 0.0, 27.716]], "sites_fractional": [["Mo", 0.1819, 0.6797, 0.0542], ["Se", 0.8499, 0.3463, 0.9953], ["Se", 0.8495, 0.3477, 0.1144], ["Mo", 0.348, 0.0122, 0.0539], ["Se", 0.0153, 0.6804, 0.9946], ["Se", 0.0154, 0.6803, 0.1139], ["Mo", 0.1823, 0.1802, 0.0538], ["Se", 0.8494, 0.8478, 0.9944], ["Se", 0.8486, 0.8469, 0.114], ["Mo", 0.3493, 0.5147, 0.0532], ["Se", 0.0159, 0.1801, 0.9944], ["Se", 0.0172, 0.1801, 0.1143], ["Mo", 0.5128, 0.8452, 0.0542], ["Se", 0.1809, 0.513, 0.9943], ["Se", 0.1834, 0.5136, 0.1137], ["Mo", 0.5161, 0.3478, 0.0534], ["Se", 0.1816, 0.0127, 0.9942], ["Se", 0.1822, 0.0138, 0.1137], ["Mo", 0.6823, 0.6811, 0.0539], ["Se", 0.3489, 0.347, 0.9936], ["Se", 0.3499, 0.3491, 0.1122], ["Mo", 0.8511, 0.0142, 0.0543], ["Se", 0.5162, 0.6818, 0.9938], ["Se", 0.5147, 0.6795, 0.1135], ["Mo", 0.6822, 0.1817, 0.055], ["Se", 0.3475, 0.8454, 0.9941], ["Se", 0.3477, 0.8463, 0.1139], ["Mo", 0.8489, 0.5137, 0.0543], ["Se", 0.5158, 0.1793, 0.9945], ["Se", 0.5138, 0.1808, 0.1138], ["Mo", 0.0151, 0.8469, 0.0542], ["Se", 0.6834, 0.5147, 0.994], ["Se", 0.6814, 0.5138, 0.1136], ["Mo", 0.0163, 0.3462, 0.0546], ["Se", 0.6811, 0.0137, 0.9963], ["Se", 0.6824, 0.0138, 0.1132], ["Ti", 0.6788, 0.8351, 0.6436], ["O", 0.2773, 0.7604, 0.5928], ["Si", 0.7746, 0.3366, 0.8357], ["O", 0.1691, 0.7024, 0.5077], ["O", 0.126, 0.3963, 0.3339], ["Si", 0.5847, 0.2111, 0.2896], ["O", 0.269, 0.3603, 0.6836], ["O", 0.5657, 0.3643, 0.7032], ["Si", 0.7576, 0.0869, 0.7834], ["Si", 0.321, 0.0309, 0.3331], ["Ti", 0.7934, 0.9666, 0.3299], ["Si", 0.5208, 0.9336, 0.2564], ["Si", 0.1933, 0.6119, 0.6163], ["O", 0.7193, 0.498, 0.5862], ["O", 0.219, 0.9304, 0.4508], ["O", 0.8167, 0.122, 0.308], ["O", 0.185, 0.62, 0.6732], ["O", 0.7576, 0.8375, 0.8762], ["Si", 0.5679, 0.2441, 0.6712], ["O", 0.6058, 0.8856, 0.2228], ["Si", 0.592, 0.824, 0.4253], ["O", 0.4684, 0.1965, 0.7811], ["O", 0.4562, 0.429, 0.7975], ["O", 0.2518, 0.2227, 0.2071], ["O", 0.7164, 0.322, 0.3184], ["Si", 0.2623, 0.5188, 0.3557], ["O", 0.2305, 0.0564, 0.3713], ["O", 0.2814, 0.2846, 0.5805], ["O", 0.028, 0.9857, 0.4328], ["O", 0.9822, 0.106, 0.6045], ["O", 0.2647, 0.148, 0.7228], ["O", 0.6297, 0.6334, 0.5403], ["O", 0.0824, 0.1519, 0.5186], ["O", 0.6223, 0.8526, 0.5853], ["O", 0.6201, 0.318, 0.5155], ["O", 0.2695, 0.958, 0.7713], ["O", 0.2736, 0.6584, 0.3397], ["O", 0.301, 0.1364, 0.5116], ["O", 0.4783, 0.1469, 0.3346], ["O", 0.3061, 0.368, 0.4907], ["Si", 0.9767, 0.1668, 0.5526], ["Si", 0.9496, 0.4108, 0.5622], ["Si", 0.0121, 0.6274, 0.4931], ["O", 0.5549, 0.2522, 0.6128], ["O", 0.5792, 0.7017, 0.4575], ["O", 0.7295, 0.2016, 0.4664], ["Si", 0.4356, 0.4096, 0.3482], ["O", 0.5168, 0.0003, 0.8987], ["O", 0.8496, 0.0373, 0.8101], ["O", 0.705, 0.8768, 0.3842], ["O", 0.3756, 0.8357, 0.7306], ["O", 0.1879, 0.5315, 0.7576], ["O", 0.783, 0.8584, 0.2822], ["Ti", 0.3412, 0.2084, 0.2567], ["Si", 0.1926, 0.2364, 0.721], ["O", 0.828, 0.1002, 0.5291], ["O", 0.3361, 0.2921, 0.3106], ["O", 0.9479, 0.4543, 0.7147], ["O", 0.8492, 0.551, 0.3583], ["O", 0.4029, 0.529, 0.3365], ["Si", 0.2451, 0.2351, 0.5254], ["O", 0.4211, 0.7483, 0.5206], ["O", 0.0375, 0.8065, 0.3776], ["Si", 0.8593, 0.2976, 0.7003], ["O", 0.274, 0.7379, 0.8152], ["Si", 0.5066, 0.8193, 0.739], ["O", 0.2621, 0.2693, 0.8622], ["O", 0.7971, 0.8624, 0.5065], ["O", 0.4566, 0.6937, 0.7767], ["O", 1.0, 0.6163, 0.4352], ["O", 0.7999, 0.9931, 0.67], ["Ti", 0.3294, 0.4199, 0.6231], ["O", 0.0441, 0.1357, 0.7006], ["Si", 0.921, 0.664, 0.3993], ["O", 0.3163, 0.8933, 0.3475], ["O", 0.5216, 0.2697, 0.2496], ["Ti", 0.7812, 0.7107, 0.4905], ["Si", 0.2793, 0.3748, 0.434], ["Si", 0.3407, 0.0362, 0.4852], ["O", 0.9415, 0.4722, 0.5109], ["O", 0.2707, 0.0308, 0.2778], ["O", 0.7947, 0.3184, 0.5797], ["Si", 0.8611, 0.9972, 0.8662], ["Si", 0.6238, 0.2549, 0.4623], ["Si", 0.6529, 0.5911, 0.595], ["O", 0.0386, 0.5349, 0.5978], ["O", 0.2703, 0.5297, 0.6033], ["O", 0.1945, 0.2904, 0.7754], ["O", 0.5905, 0.4506, 0.3422], ["Si", 0.1284, 0.9414, 0.4085], ["O", 0.712, 0.2582, 0.6826], ["Si", 0.7713, 0.0899, 0.4754], ["O", 0.7168, 0.3077, 0.89], ["O", 0.5167, 0.8699, 0.31], ["Si", 0.9426, 0.1246, 0.6587], ["O", 0.8805, 0.1102, 0.4351], ["O", 0.9802, 0.079, 0.3535], ["Ti", 0.5632, 0.3718, 0.7695], ["O", 0.9264, 0.6967, 0.5128], ["O", 0.371, 0.8748, 0.2346], ["Si", 0.3614, 0.0947, 0.7411], ["O", 0.1376, 0.2461, 0.4196], ["O", 0.5091, 0.5111, 0.6217], ["Si", 0.2546, 0.812, 0.7674], ["O", 0.6259, 0.9602, 0.761], ["O", 0.4574, 0.8123, 0.4018], ["O", 0.743, 0.7217, 0.6285], ["O", 0.4742, 0.1283, 0.453], ["O", 0.8076, 0.6833, 0.4269], ["Ti", 0.0085, 0.2295, 0.3078], ["Ti", 0.5964, 0.7858, 0.5234], ["Si", 0.0061, 0.1045, 0.4126], ["O", 0.3949, 0.364, 0.4039], ["O", 0.6698, 0.3548, 0.4157], ["Si", 0.1012, 0.5728, 0.7224], ["O", 0.9371, 0.4225, 0.8299], ["Ti", 0.6732, 0.1223, 0.8973], ["Si", 0.7043, 0.4159, 0.3607], ["O", 0.057, 0.2101, 0.2537], ["O", 0.1075, 0.7067, 0.7452], ["O", 0.8464, 0.2029, 0.7454], ["O", 0.2917, 0.5041, 0.8356], ["O", 0.636, 0.9401, 0.4698], ["Si", 0.3932, 0.8091, 0.3498], ["O", 0.7148, 0.1694, 0.8228], ["O", 0.599, 0.0963, 0.2609], ["Si", 0.3032, 0.6175, 0.7979], ["Si", 0.3038, 0.3743, 0.8171], ["O", 0.2679, 0.5022, 0.4145], ["O", 0.0117, 0.0276, 0.878], ["O", 0.4491, 0.1013, 0.6935], ["O", 0.9361, 0.2632, 0.6586], ["O", 0.0249, 0.3248, 0.5574], ["O", 0.5486, 0.7772, 0.6894], ["O", 0.3691, 0.949, 0.5243], ["Si", 0.3104, 0.7903, 0.5356], ["Si", 0.6685, 0.3427, 0.5721], ["O", 0.7189, 0.4089, 0.8], ["O", 0.8125, 0.0814, 0.899], ["H", 0.1669, 0.2208, 0.2197], ["H", 0.3201, 0.918, 0.2442], ["H", 0.6367, 0.9319, 0.1923], ["H", 0.7358, 0.8557, 0.2527], ["H", 0.3094, 0.3028, 0.8923], ["H", 0.7841, 0.7758, 0.8641], ["H", 0.0913, 0.1109, 0.8687], ["H", 0.9909, 0.4002, 0.8503]]}, "structure_after_r2scan": {"lattice_angstrom": [[11.46, 0.0, 0.0], [-5.73, 9.924, 0.0], [0.0, 0.0, 27.716]], "sites_fractional": [["Mo", 0.173, 0.7288, 0.0504], ["Se", 0.8413, 0.3971, 0.9913], ["Se", 0.8415, 0.3969, 0.1112], ["Mo", 0.341, 0.062, 0.0506], ["Se", 0.0065, 0.7284, 0.9903], ["Se", 0.0075, 0.7295, 0.1107], ["Mo", 0.1737, 0.2287, 0.05], ["Se", 0.8408, 0.8953, 0.9905], ["Se", 0.8404, 0.8951, 0.1105], ["Mo", 0.3408, 0.563, 0.0493], ["Se", 0.007, 0.2287, 0.9901], ["Se", 0.0083, 0.2283, 0.1107], ["Mo", 0.5038, 0.893, 0.0504], ["Se", 0.1719, 0.5615, 0.9902], ["Se", 0.1749, 0.5623, 0.1101], ["Mo", 0.5068, 0.3953, 0.0502], ["Se", 0.1745, 0.0614, 0.9903], ["Se", 0.1731, 0.0615, 0.11], ["Mo", 0.6732, 0.7295, 0.0503], ["Se", 0.3406, 0.3951, 0.9898], ["Se", 0.3403, 0.3974, 0.1092], ["Mo", 0.8426, 0.0624, 0.0505], ["Se", 0.5075, 0.73, 0.9895], ["Se", 0.5054, 0.7272, 0.1101], ["Mo", 0.6736, 0.2323, 0.0513], ["Se", 0.3387, 0.8944, 0.9903], ["Se", 0.3392, 0.8946, 0.1106], ["Mo", 0.841, 0.563, 0.0509], ["Se", 0.5072, 0.229, 0.9905], ["Se", 0.506, 0.2297, 0.111], ["Mo", 0.0067, 0.8949, 0.0503], ["Se", 0.6744, 0.5627, 0.9905], ["Se", 0.6729, 0.5625, 0.1104], ["Mo", 0.0068, 0.3945, 0.0508], ["Se", 0.6729, 0.0641, 0.993], ["Se", 0.6732, 0.0616, 0.1099], ["Ti", 0.6785, 0.8281, 0.6437], ["O", 0.2798, 0.7519, 0.5954], ["Si", 0.7672, 0.3039, 0.842], ["O", 0.1653, 0.6974, 0.5115], ["O", 0.1349, 0.3848, 0.3326], ["Si", 0.5912, 0.2042, 0.2931], ["O", 0.2677, 0.3508, 0.6849], ["O", 0.5715, 0.3508, 0.7082], ["Si", 0.7602, 0.0678, 0.7829], ["Si", 0.3241, 0.0234, 0.3319], ["Ti", 0.7982, 0.9526, 0.3299], ["Si", 0.5341, 0.9303, 0.2562], ["Si", 0.1947, 0.6019, 0.618], ["O", 0.7193, 0.4913, 0.587], ["O", 0.2254, 0.9234, 0.4505], ["O", 0.8277, 0.1066, 0.3046], ["O", 0.1853, 0.6035, 0.675], ["O", 0.7711, 0.7933, 0.862], ["Si", 0.5702, 0.2324, 0.6742], ["O", 0.6298, 0.8929, 0.2243], ["Si", 0.5914, 0.8171, 0.4255], ["O", 0.4691, 0.1762, 0.7833], ["O", 0.4529, 0.407, 0.8015], ["O", 0.2865, 0.2393, 0.2028], ["O", 0.7216, 0.3111, 0.3235], ["Si", 0.2677, 0.5101, 0.3552], ["O", 0.2327, 0.0475, 0.3704], ["O", 0.2809, 0.2749, 0.5814], ["O", 0.0346, 0.9784, 0.4346], ["O", 0.9829, 0.0953, 0.6055], ["O", 0.2717, 0.1434, 0.7242], ["O", 0.625, 0.6245, 0.541], ["O", 0.0821, 0.1435, 0.5194], ["O", 0.6224, 0.8468, 0.5851], ["O", 0.6213, 0.3081, 0.5182], ["O", 0.2641, 0.9434, 0.7705], ["O", 0.2773, 0.6486, 0.3387], ["O", 0.3015, 0.1298, 0.5111], ["O", 0.4815, 0.1375, 0.337], ["O", 0.3055, 0.3612, 0.4918], ["Si", 0.9765, 0.1571, 0.5539], ["Si", 0.95, 0.4026, 0.5638], ["Si", 0.0094, 0.62, 0.4955], ["O", 0.557, 0.2464, 0.6159], ["O", 0.5784, 0.6943, 0.4579], ["O", 0.7339, 0.1943, 0.4684], ["Si", 0.4424, 0.4035, 0.3501], ["O", 0.4981, 0.956, 0.8924], ["O", 0.8525, 0.0154, 0.8071], ["O", 0.7071, 0.8725, 0.3854], ["O", 0.3754, 0.8245, 0.7308], ["O", 0.1845, 0.5163, 0.7596], ["O", 0.7902, 0.8354, 0.2863], ["Ti", 0.354, 0.2096, 0.2565], ["Si", 0.1942, 0.2265, 0.7227], ["O", 0.8268, 0.0883, 0.5311], ["O", 0.346, 0.2877, 0.3119], ["O", 0.9456, 0.4406, 0.7164], ["O", 0.8553, 0.5431, 0.3604], ["O", 0.4121, 0.5246, 0.3383], ["Si", 0.245, 0.2274, 0.526], ["O", 0.4176, 0.7405, 0.5209], ["O", 0.0404, 0.7996, 0.3782], ["Si", 0.8603, 0.2837, 0.7019], ["O", 0.2749, 0.726, 0.8153], ["Si", 0.5048, 0.8049, 0.7384], ["O", 0.2512, 0.2556, 0.8653], ["O", 0.7948, 0.8526, 0.5067], ["O", 0.4542, 0.6785, 0.7756], ["O", 0.0028, 0.6129, 0.4376], ["O", 0.8003, 0.9842, 0.671], ["Ti", 0.3286, 0.4098, 0.6245], ["O", 0.047, 0.1227, 0.7014], ["Si", 0.9244, 0.6584, 0.4006], ["O", 0.3167, 0.8831, 0.3447], ["O", 0.5338, 0.2683, 0.2534], ["Ti", 0.7762, 0.7002, 0.4902], ["Si", 0.2804, 0.3674, 0.4348], ["Si", 0.3431, 0.029, 0.4862], ["O", 0.9408, 0.4643, 0.5126], ["O", 0.281, 0.0305, 0.2764], ["O", 0.7963, 0.3116, 0.5825], ["Si", 0.8561, 0.9572, 0.8612], ["Si", 0.6277, 0.2474, 0.465], ["Si", 0.6516, 0.5832, 0.5956], ["O", 0.0402, 0.5268, 0.5992], ["O", 0.2703, 0.5192, 0.6032], ["O", 0.1937, 0.2786, 0.777], ["O", 0.5976, 0.4446, 0.3455], ["Si", 0.1336, 0.9347, 0.4085], ["O", 0.7122, 0.2401, 0.6836], ["Si", 0.7725, 0.0801, 0.477], ["O", 0.7016, 0.2605, 0.8945], ["O", 0.5203, 0.8599, 0.3093], ["Si", 0.9451, 0.1142, 0.66], ["O", 0.8825, 0.0988, 0.4375], ["O", 0.982, 0.0666, 0.3558], ["Ti", 0.5643, 0.3531, 0.775], ["O", 0.9192, 0.6851, 0.5143], ["O", 0.3882, 0.8711, 0.2311], ["Si", 0.3614, 0.0816, 0.7422], ["O", 0.1387, 0.2378, 0.4207], ["O", 0.5091, 0.5018, 0.6231], ["Si", 0.254, 0.7993, 0.7677], ["O", 0.6274, 0.9441, 0.7594], ["O", 0.4582, 0.8067, 0.4013], ["O", 0.7431, 0.7155, 0.628], ["O", 0.4789, 0.1203, 0.4551], ["O", 0.809, 0.6776, 0.4268], ["Ti", 0.0199, 0.2142, 0.3077], ["Ti", 0.5923, 0.7764, 0.5242], ["Si", 0.0085, 0.0947, 0.4145], ["O", 0.397, 0.3561, 0.4056], ["O", 0.6753, 0.3511, 0.4196], ["Si", 0.0995, 0.5582, 0.724], ["O", 0.9303, 0.394, 0.8387], ["Ti", 0.6562, 0.0726, 0.8966], ["Si", 0.7102, 0.4088, 0.364], ["O", 0.0792, 0.1831, 0.2582], ["O", 0.1067, 0.6931, 0.7458], ["O", 0.8495, 0.1882, 0.7461], ["O", 0.294, 0.4933, 0.8368], ["O", 0.6348, 0.9321, 0.4706], ["Si", 0.3953, 0.8004, 0.3484], ["O", 0.714, 0.1434, 0.8233], ["O", 0.6071, 0.0916, 0.2642], ["Si", 0.3029, 0.6044, 0.7988], ["Si", 0.3008, 0.3598, 0.8199], ["O", 0.2691, 0.494, 0.4144], ["O", 0.0092, 0.0031, 0.8762], ["O", 0.4488, 0.0884, 0.6944], ["O", 0.9404, 0.2538, 0.6599], ["O", 0.0235, 0.3149, 0.5584], ["O", 0.5444, 0.7634, 0.6878], ["O", 0.3678, 0.9426, 0.5269], ["Si", 0.3087, 0.7836, 0.538], ["Si", 0.6695, 0.335, 0.5748], ["O", 0.7149, 0.3826, 0.8073], ["O", 0.7798, 0.0116, 0.8953], ["H", 0.1965, 0.2247, 0.2109], ["H", 0.3321, 0.9088, 0.2398], ["H", 0.6621, 0.9424, 0.1944], ["H", 0.7616, 0.8391, 0.2536], ["H", 0.2893, 0.2904, 0.8967], ["H", 0.8191, 0.7469, 0.8546], ["H", 0.0863, 0.0905, 0.869], ["H", 0.9833, 0.3754, 0.8609]]}, "definitions": "The barrier for holes is the channel's valence edge less the insulator's, and that for electrons is the insulator's conduction edge less the channel's. By our own rule, the glass's valence edge passes over one filled level for every 20 anions, which in oxides usually puts it 0.2 to 0.7 eV under the highest, and with nitrogen can put it further. Its conduction edge passes over up to as many empty levels that are spread over fewer than ten atoms.", "notes_on_the_results": {"caveats": ["The barriers rest on the dipoles of the film's faces, which the potential and the assumed amount of hydrogen set, and the standard errors leave that out. The potential feels no long-range field, and nothing keeps a film unpolarised. So a stack's barriers are for the film's middle, between faces whose own can differ by up to 1 eV in the stacks that count. An insulator that is grown on a sheet may meet it quite differently, and its screening of the sheet's gap isn't included."]}, "run_times": ["r²SCAN and HSE06 on the channel in our DFT code, 2 runs (3 to 12 atoms): 10 to 58 s each on 16 vCPUs (AMD EPYC).", "melt, quench and vibrations of the glass with PET-MAD, 6 runs (120 atoms): 1,881 to 2,859 s each on 4 vCPUs (AMD EPYC).", "r²SCAN relaxation of the glass in our DFT code, 6 runs (120 atoms): 203 to 392 s each on 16 vCPUs (AMD EPYC).", "levels of the glass in our DFT code, once with HSE06 and twice with dielectric-dependent PBE0, 6 runs (120 atoms): 291 to 526 s each on 16 vCPUs (AMD EPYC, Intel Xeon).", "melt and quench of the film with PET-MAD, 16 runs (147 atoms): 1,664 to 4,268 s each on 4 vCPUs (AMD EPYC).", "relaxation of the sheet on the film with PET-MAD and D3, 16 runs (183 atoms): 338 to 1,310 s each on 4 vCPUs (AMD EPYC).", "r²SCAN+rVV10 relaxation of the stack in our DFT code, 16 runs (183 atoms): 90 to 190 s each on 16 vCPUs (AMD EPYC, Intel Xeon)."]}